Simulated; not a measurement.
{"formula": "CaCu2O4", "space_group": "I4_1/a", "property": "surface energy and band edges", "of": {"face": "(1 1 0)", "termination": "half a plane of Ca, with O at 0.33 Å beneath it as cut"}, "method": {"name": "r²SCAN on a slab, with HSE06 for the band edges that are marked so", "program": "dft", "known_error": "In our tests on ten faces, ionisation energies were on average 0.4 eV off in HSE06 and 0.8 in r²SCAN, and up to 1.1 and 1.7 too low (MgO), and seven faces' affinities 0.3 and 0.4 eV off on average, and up to 0.9 and 1.2; the surface energy is untested."}, "notes": ["The band edges are the crystal's own, and leave out the face's states in the gap.", "The cut leaves half of one plane on each side, and a face that ends in a whole plane can have very different values.", "The cut breaks 15.8 Ca–O (2.42 to 2.46 Å) and 5.3 Cu–O (1.83 Å) bonds per nm², for the two new faces together.", "The slab is bare and stoichiometric. A learned potential (PET-OMat) chose its cut and starting positions, from which r²SCAN relaxed it, with its middle held. A reconstruction may have been missed.", "The remaining notes are on the crystal's structure and ground state.", "In our tests on oxides and fluorides of Cu or Ag that is beyond divalent, the gap in r²SCAN was typically 45 to 65% narrower than HSE06's, which may itself be too wide."], "caution": "Some of these results are doubtful; see the notes after them.", "values": {"surface_energy_J_per_m2": 1.49, "ionisation_energy_eV": 5.9, "electron_affinity_eV": 4.93, "ionisation_energy_hse06_eV": 6.88, "electron_affinity_hse06_eV": 4.61, "gap_at_face_eV": 0.29, "filled_surface_states_above_valence_top_eV": 0.52, "empty_surface_states_below_conduction_bottom_eV": 0.16, "tensile_surface_stress_averaged_over_directions_N_per_m": 1.5, "outer_atoms_move_out_from_slab_middle_A": {"Ca": -0.23}}, "structure": {"origin_choice": 2, "cell": {"a": 5.706, "c": 9.391}, "sites": [["Ca", "4a", 0, 0.25, 0.125], ["Cu", "8d", 0, 0, 0.5], ["O", "16f", 0.1423, 0.0246, 0.3257]], "relaxed_in": "r²SCAN", "starting_structure": "a calculated one from the Materials Project", "slab": {"atoms": 140, "thickness_A": 20.2, "surface_cell": {"a": 8.07, "b": 9.39, "gamma": 90.0}}}, "ground_state": {"method": "r²SCAN", "program": "dft", "energy_above_hull_meV_per_atom": 0, "magnetic_order": "none"}, "notes_on_the_results": {"notes": ["Another cut of this face gives 1.48 J/m², as the mean of its two sides.", "Another cut of this face, which the learned potential puts about as low or lower, wasn't calculated to the end or failed a check.", "The remaining notes are on the crystal's structure and ground state.", "Learned potentials relaxed some other structures of this formula and put them higher, and DFT didn't calculate them, so one may still be lower."]}, "run_times": {"this_property": ["The learned potential PET-OMat, first guess at the structure, which DFT may not use (14 atoms): 9 s on 4 vCPUs (AMD EPYC).", "The learned potential PET-OMat, screening and relaxations of candidate slabs, 3 runs (at most 128 atoms): from 2.2 min (1 face) to 7.4 min (12 faces) on 16 vCPUs (AMD EPYC), summing to 12 min.", "r²SCAN single point, 30 runs: from 17 s (14 atoms, 210 k-points) to 14 min (140 atoms, 54 k-points, cell with vacuum) on 16 vCPUs, summing to 2.0 h.", "r²SCAN single point (70 atoms, 54 k-points, cell with vacuum): 9 s on one H100 GPU.", "r²SCAN single point, 4 runs: from 19 s (14 atoms, 225 k-points) to 2.9 min (14 atoms, 1,260 k-points) on 4 vCPUs, summing to 4.1 min.", "r²SCAN relaxation in a fixed cell, 10 runs (cell with vacuum): from 64 s (84 atoms, 9 k-points, 7 steps) to 9.9 min (70 atoms, 24 k-points, 7 steps) on 16 vCPUs (AMD EPYC), summing to 43 min.", "HSE06 single point with band energies (14 atoms, 5×5×5 k-mesh, bands at 2 k-points): 44 s on 16 vCPUs (AMD EPYC).", "r²SCAN single point with band energies (14 atoms, 5×5×5 k-mesh, bands at 1 k-point): 9 s on 4 vCPUs (AMD EPYC).", "r²SCAN single point with band energies, 3 runs (140 atoms, cell with vacuum): from 3.6 min (15 k-points, bands at 17 k-points) to 15 min (45 k-points, bands at 17 k-points) on 16 vCPUs (AMD EPYC), summing to 25 min.", "HSE06 single point, unfinished (70 atoms, 8 k-points, cell with vacuum): 5.0 h on 16 vCPUs (AMD EPYC).", "HSE06 single point, 3 runs (84 atoms, cell with vacuum): from 24 min (4 k-points) to 1.7 h (8 k-points) on 32 vCPUs (AMD EPYC), summing to 2.8 h.", "Together these used 225 vCPU-hours and 9 s of an H100.", "These runs were for 8 cuts of its faces together."]}}